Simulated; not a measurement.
{"formula": "C8H3F2NO", "space_group": "P2_12_12_1", "property": "spin–orbit splittings at the band edges", "method": {"name": "r²SCAN with spin–orbit coupling", "program": "dft", "known_error": "In our tests on 11 semiconductors with no atom heavier than tellurium, r²SCAN's split-off energies were typically 5% under the measured ones (in Carrier and Wei, arXiv:cond-mat/0403409), while its gaps are usually too narrow, and its spin splittings have had only one test against measurement (Sakano et al., arXiv:1205.3005)."}, "notes": ["The bands, and so the gap, were made self-consistent with spin–orbit coupling, with no atom moved.", "Coordinates of k are in the reciprocal axes of the conventional cell.", "The remaining notes are on the crystal's structure and ground state.", "In a crystal of molecules, the gap in r²SCAN+rVV10 was typically 35 to 45% narrower than by G₀W₀ in our tests."], "structure": {"cell": {"a": 3.624, "b": 6.138, "c": 28.57}, "sites": [["C", "4a", 0.0493, 0.1104, 0.0507], ["C", "4a", 0.0381, 0.0076, 0.1368], ["C", "4a", 0.1122, 0.8675, 0.1733], ["C", "4a", 0.1267, 0.9623, 0.0901], ["C", "4a", 0.133, 0.3901, 0.6166], ["C", "4a", 0.154, 0.4846, 0.6992], ["C", "4a", 0.2043, 0.2396, 0.582], ["C", "4a", 0.2258, 0.3332, 0.6625], ["H", "4a", 0.0023, 0.5432, 0.6078], ["H", "4a", 0.0422, 0.9115, 0.2089], ["H", "4a", 0.1827, 0.0683, 0.0173], ["O", "4a", 0.151, 0.7693, 0.4464], ["N", "4a", 0.0967, 0.6108, 0.7283], ["F", "4a", 0.1241, 0.6968, 0.353], ["F", "4a", 0.1078, 0.2887, 0.5381]], "relaxed_in": "r²SCAN+rVV10", "starting_structure": "a measured one from the Crystallography Open Database"}, "values": {"r²SCAN_gap_without_the_coupling_eV": 2.56, "r²SCAN_gap_with_the_coupling_eV": 2.56, "valence_top_at": "zone-boundary point k = (0, 0.5, 0.5)", "conduction_bottom_at": "zone-boundary point k = (0, 0.5, 0.5)", "valence_spin_splitting_meV": 0, "conduction_spin_splitting_meV": 0}, "ground_state": {"method": "r²SCAN+rVV10", "program": "dft", "energy_above_hull_meV_per_atom": 391, "magnetic_order": "none"}, "notes_on_the_results": {"notes": ["Without the coupling, neither edge is a threefold level that lies clear of the other bands, so no split-off energy is given.", "Spins at the valence edge: the band's two branches lie within 1 meV of each other. At the zone-boundary point k = (0, 0.5, 0.5) the level is fourfold, or nearly, so no one linear coefficient describes it.", "Spins at the conduction edge: the band's two branches lie within 1 meV of each other. At the zone-boundary point k = (0, 0.5, 0) the level is fourfold, or nearly, so no one linear coefficient describes it.", "The remaining notes are on the crystal's structure and ground state.", "Its volume ends 5% smaller than in the measured structure from which it began. The calculation leaves out thermal and zero-point expansion."]}, "run_times": {"this_property": ["r²SCAN single point, 2 runs (60 atoms): 17 s (64 k-points) and 18 s (24 k-points) on 16 vCPUs.", "r²SCAN single point with band energies, 3 runs (60 atoms, 24 k-points): from 19 s (bands at 23 k-points) to 32 s (bands at 51 k-points) on 16 vCPUs, summing to 70 s.", "r²SCAN+SOC single point with band energies (60 atoms, 24 k-points, with a search for the band edges over many further k-points): 2.4 min on 16 vCPUs (AMD EPYC).", "Together these used 66 vCPU-minutes."]}}